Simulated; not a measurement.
{"material": "amorphous SiO₂/largely crystalline HfO₂ with an oxide layer of 75% Y and 25% Nb", "family": "dipole layers between amorphous silica and largely crystalline hafnia", "design": {"dopant": "Nb", "codopant": "Y", "share": 75}, "added_cations_1e14_per_cm2": {"Nb": 1.81, "Y": 5.44}, "method": "Learned potentials made this structure. NEP89 quenched the two films, and PET-MAD relaxed them, and then, with every mass set to 25 u, melted the middle of the stack at 5000 K, held it at 3200 K for 4.5 ps, cooled it to 1400 K in 9 ps and then to 100 K, and relaxed it. r²SCAN at 500 eV (PAW, Γ point, dipole correction) then relaxed it for up to 12 steps, towards 0.12 eV/Å. Atoms tagged 0 stayed where the potentials put them, and those tagged 2 moved as one body. The undoped stacks' and crystalline oxides' values were calculated beforehand in the DFT code, with the same PAW files. A threshold shift is the vacuum step of a blank, which is the same stack with a layer of HfO₂, less this stack's.", "check_against_measurements": "This method missed its check: for six elements, differences between mean shifts were 0.32 V off, where 0.25 was allowed and predicting no change gives 0.44. That supports a large change's direction, and not its size. The other quantities are unchecked. No measured shift was compared for Nb. Measured with Y alone, in other stacks: −0.14 V for 0.1 nm of its oxide, and −0.22 V for 0.7 nm (Zheng et al., IEEE Transactions on Electron Devices, 2022).", "limits": "There is no silicon channel, gate metal or fixed charge, and the layer was put at the interface by hand. The potentials have no explicit long-range electrostatics. PET-MAD's energies favour large dipoles more than r²SCAN's do, so it probably exaggerates differences between layers. The slab's free faces can set its gap. The melt's height is fixed by an assumed volume for each oxide, which the added thickness mostly repeats.", "note": "This is one small glass. Its step scatters from glass to glass by 0.6 to 1.2 V, depending on the layer, so only the mean of many is a prediction. A state's shares are as the DFT code divides it among the atoms, and another division would give other shares.", "zero_of_the_shifts": "The blank only adds HfO₂ to HfO₂, which should shift nothing, yet its vacuum step lies 0.26 ± 0.05 V from that of the stack with no layer, for an unknown cause. So the zero of these shifts is unsure by about that much, and those from the blank were mostly more negative than the measured ones.", "threshold_shift_of_all_cells_V": {"mean": -0.374, "standard_error": 0.071, "cells": 128, "mean_from_the_stack_with_no_layer": -0.109}, "r2SCAN": {"vacuum_step_hafnia_less_silica_eV": -2.214, "slab_gap_eV": 3.716, "highest_filled_state_shares": {"O": 0.95, "Si": 0.04, "Hf": 0.0, "Y": 0.01, "Nb": 0.0}, "lowest_empty_state_shares": {"O": 0.3, "Si": 0.02, "Hf": 0.0, "Y": 0.03, "Nb": 0.65}, "threshold_shift_V": 0.211, "largest_force_left_eV_per_angstrom": 0.114, "dopants": {"Nb": {"effective_coordination_number": 4.08, "oxygen_bond_angstrom": 1.882, "share_of_its_oxygens_on_Si": 0.56, "share_of_its_oxygens_on_Hf": 0.0}, "Y": {"effective_coordination_number": 5.25, "oxygen_bond_angstrom": 2.275, "share_of_its_oxygens_on_Si": 0.62, "share_of_its_oxygens_on_Hf": 0.31}}, "Si_O_Si_bridges": 38, "oxygens_on_one_Si": 20, "O_O_bonds": 0}, "structure_from_the_learned_potentials": {"cell_angstrom": [10.5, 10.5, 30.0], "elements": "O O Si O Si Si Si O O O O Si O O O O O O O Si O Si O Si O Si Si O O Si O Si O O O O O Si O O Si O Si Si O O Si O O O O Si Si O O O Si O Si O O O O O O O O Si O Si Si O Hf O O Hf O Hf O O Hf O Hf O O O O O Hf Hf O O Hf O O O O Hf O O Hf O O O O O O O Hf Hf O O O O Hf O Hf O Hf Hf O O Hf Hf Hf O O Hf O O Hf O Hf O O O O Hf O Hf O O O O Y O Y O Nb O O O O Y Y O Y O Y O Nb O O O O O", "tags": "0111000110110110100101010110110110111100010001011111101100011000100111012211111112222121122112112121121111221221212222211222112122222111221121211111111111111111111111", "positions_angstrom": [[1.367, 3.552, 9.312], [9.611, 2.218, 11.756], [7.02, 4.664, 9.753], [6.386, 5.209, 11.17], [2.68, 0.043, 7.517], [1.785, 3.06, 7.816], [7.221, 2.867, 6.201], [6.899, 10.337, 15.514], [8.958, 9.691, 11.303], [1.906, 1.447, 7.749], [4.793, 3.928, 13.052], [1.414, 10.112, 13.758], [5.672, 4.278, 8.904], [1.23, 10.231, 17.18], [1.676, 1.243, 13.675], [3.459, 10.0, 8.863], [2.723, 9.331, 14.351], [0.466, 3.497, 6.891], [2.461, 7.602, 8.843], [1.387, 5.24, 15.69], [6.526, 1.433, 5.8], [10.327, 9.964, 16.4], [8.234, 2.994, 7.553], [7.414, 10.002, 10.893], [9.153, 5.465, 6.823], [6.278, 4.407, 12.573], [6.115, 3.037, 17.419], [6.089, 9.77, 7.034], [6.365, 9.18, 11.785], [7.929, 1.043, 15.775], [8.081, 5.749, 9.141], [10.403, 9.051, 11.108], [0.467, 4.856, 11.415], [5.876, 3.805, 6.414], [1.603, 4.46, 17.138], [10.211, 7.432, 11.127], [6.742, 5.439, 13.791], [1.819, 4.183, 10.76], [10.291, 7.312, 8.136], [7.688, 7.738, 7.611], [4.943, 3.433, 7.724], [7.267, 2.373, 16.523], [8.811, 6.591, 7.944], [9.366, 3.856, 6.671], [3.839, 0.305, 6.369], [3.618, 8.13, 11.005], [5.399, 0.698, 6.766], [2.951, 5.413, 10.765], [9.686, 6.229, 13.311], [7.321, 3.191, 12.62], [0.184, 9.94, 14.822], [0.269, 6.309, 12.12], [8.086, 2.402, 11.382], [5.242, 8.067, 8.824], [7.894, 3.373, 10.107], [2.667, 6.245, 15.542], [3.756, 8.474, 9.395], [8.5, 3.417, 5.281], [6.584, 8.789, 8.201], [4.292, 6.727, 12.917], [1.744, 6.828, 12.569], [1.533, 9.385, 7.22], [3.312, 3.668, 7.514], [7.314, 9.8, 9.25], [8.852, 1.441, 14.571], [0.505, 9.265, 9.613], [5.182, 1.82, 7.956], [10.373, 7.164, 17.212], [7.206, 1.083, 11.127], [3.162, 6.691, 11.774], [1.046, 8.33, 8.399], [0.903, 9.583, 12.294], [8.427, 9.596, 23.184], [4.929, 0.532, 24.712], [3.213, 3.923, 19.072], [1.322, 0.005, 19.393], [9.684, 6.604, 18.577], [4.94, 5.285, 19.392], [8.457, 6.712, 20.816], [5.016, 9.29, 20.779], [10.199, 2.686, 20.594], [10.175, 5.464, 22.903], [1.423, 4.345, 23.188], [3.177, 0.208, 22.9], [3.176, 5.456, 22.894], [9.033, 0.375, 16.925], [10.177, 0.213, 22.892], [8.312, 4.031, 21.032], [1.55, 5.261, 19.111], [6.677, 6.932, 24.285], [1.425, 0.53, 24.713], [10.16, 4.174, 19.177], [4.739, 0.128, 19.042], [1.422, 2.972, 24.663], [4.999, 1.914, 17.747], [1.394, 9.257, 21.093], [4.922, 2.974, 24.666], [8.372, 5.236, 19.423], [3.175, 2.93, 22.706], [7.248, 8.913, 18.833], [6.641, 2.442, 20.656], [8.424, 5.784, 24.719], [1.33, 6.76, 20.514], [1.488, 4.088, 20.969], [1.413, 1.498, 20.913], [4.324, 0.81, 12.922], [10.176, 8.187, 22.706], [6.676, 8.185, 22.702], [6.699, 7.92, 20.511], [10.177, 6.934, 24.291], [4.926, 5.782, 24.708], [2.985, 9.241, 19.111], [10.177, 2.937, 22.705], [8.466, 1.524, 20.896], [3.177, 6.929, 24.281], [3.176, 8.181, 22.697], [10.178, 1.68, 24.286], [6.678, 0.213, 22.895], [6.677, 1.678, 24.29], [3.1, 2.602, 20.646], [8.402, 9.305, 21.078], [8.428, 0.53, 24.712], [1.426, 9.595, 23.184], [3.177, 1.679, 24.291], [10.153, 7.899, 20.628], [5.021, 4.051, 20.997], [8.426, 8.226, 24.658], [3.19, 7.884, 20.544], [4.926, 8.224, 24.656], [8.428, 2.972, 24.66], [4.926, 4.341, 23.187], [6.677, 5.46, 22.896], [8.427, 4.347, 23.19], [10.195, 1.298, 19.102], [6.696, 0.892, 19.255], [4.96, 6.763, 20.83], [1.428, 8.224, 24.657], [4.928, 9.595, 23.184], [2.916, 1.28, 18.896], [8.521, 0.048, 19.404], [1.428, 5.783, 24.714], [8.961, 4.034, 15.068], [6.671, 2.934, 22.709], [6.787, 3.646, 18.87], [3.049, 8.427, 16.525], [6.65, 6.3, 19.002], [3.06, 2.717, 17.134], [1.398, 7.283, 17.655], [3.442, 2.315, 13.269], [3.624, 2.686, 15.076], [9.648, 8.48, 16.635], [2.404, 3.039, 11.748], [10.167, 9.239, 19.18], [10.302, 2.67, 13.687], [4.826, 8.982, 13.242], [3.356, 6.431, 18.98], [4.667, 5.656, 14.856], [5.21, 4.346, 16.968], [6.696, 8.551, 16.671], [10.436, 6.096, 15.937], [8.498, 5.679, 14.713], [1.251, 4.205, 14.494], [4.818, 9.47, 17.425], [5.027, 7.777, 15.327], [4.798, 1.519, 20.766], [7.732, 6.588, 16.119]]}, "structure_after_r2SCAN": {"cell_angstrom": [10.5, 10.5, 30.0], "elements": "O O Si O Si Si Si O O O O Si O O O O O O O Si O Si O Si O Si Si O O Si O Si O O O O O Si O O Si O Si Si O O Si O O O O Si Si O O O Si O Si O O O O O O O O Si O Si Si O Hf O O Hf O Hf O O Hf O Hf O O O O O Hf Hf O O Hf O O O O Hf O O Hf O O O O O O O Hf Hf O O O O Hf O Hf O Hf Hf O O Hf Hf Hf O O Hf O O Hf O Hf O O O O Hf O Hf O O O O Y O Y O Nb O O O O Y Y O Y O Y O Nb O O O O O", "tags": "0111000110110110100101010110110110111100010001011111101100011000100111012211111112222121122112112121121111221221212222211222112122222111221121211111111111111111111111", "positions_angstrom": [[1.367, 3.552, 9.312], [9.717, 2.11, 11.539], [7.041, 4.641, 9.719], [6.467, 5.172, 11.156], [2.68, 0.043, 7.517], [1.785, 3.06, 7.816], [7.221, 2.867, 6.201], [6.724, 10.013, 14.979], [8.983, 9.653, 11.315], [1.906, 1.447, 7.749], [4.918, 3.735, 12.885], [1.468, 10.014, 13.689], [5.672, 4.278, 8.904], [1.014, 10.225, 16.954], [1.72, 1.155, 13.727], [3.459, 10.0, 8.863], [2.766, 9.233, 14.303], [0.466, 3.497, 6.891], [2.461, 7.602, 8.843], [1.386, 5.034, 15.479], [6.526, 1.433, 5.8], [10.172, 9.792, 16.15], [8.234, 2.994, 7.553], [7.447, 9.97, 10.884], [9.153, 5.465, 6.823], [6.399, 4.302, 12.509], [6.016, 2.784, 17.127], [6.089, 9.77, 7.034], [6.402, 9.125, 11.755], [7.72, 0.754, 15.346], [8.081, 5.749, 9.141], [10.426, 9.019, 11.095], [0.479, 4.807, 11.391], [5.876, 3.805, 6.414], [1.514, 4.206, 16.901], [10.23, 7.401, 11.136], [6.769, 5.275, 13.789], [1.839, 4.164, 10.746], [10.291, 7.312, 8.136], [7.688, 7.738, 7.611], [4.943, 3.433, 7.724], [6.973, 2.053, 16.058], [8.811, 6.591, 7.944], [9.366, 3.856, 6.671], [3.839, 0.305, 6.369], [3.615, 8.108, 10.999], [5.399, 0.698, 6.766], [2.955, 5.392, 10.758], [9.632, 6.074, 13.247], [7.563, 3.19, 12.548], [0.138, 9.752, 14.606], [0.268, 6.249, 12.111], [8.177, 2.339, 11.255], [5.242, 8.067, 8.824], [7.885, 3.318, 10.016], [2.676, 6.012, 15.4], [3.756, 8.474, 9.395], [8.5, 3.417, 5.281], [6.584, 8.789, 8.201], [4.321, 6.638, 12.883], [1.742, 6.772, 12.579], [1.533, 9.385, 7.22], [3.312, 3.668, 7.514], [7.314, 9.8, 9.25], [8.736, 1.188, 14.236], [0.505, 9.265, 9.613], [5.182, 1.82, 7.956], [10.369, 7.013, 16.974], [7.229, 1.05, 11.13], [3.172, 6.674, 11.771], [1.046, 8.33, 8.399], [1.007, 9.566, 12.195], [8.35, 9.264, 22.878], [4.852, 0.2, 24.406], [3.086, 3.598, 18.779], [1.221, -0.286, 19.1], [9.79, 6.286, 18.33], [4.825, 4.976, 19.031], [8.411, 6.389, 20.491], [4.937, 8.98, 20.5], [10.08, 2.36, 20.305], [10.098, 5.132, 22.597], [1.346, 4.013, 22.882], [3.1, -0.124, 22.594], [3.098, 5.123, 22.588], [8.75, 0.082, 16.575], [10.1, -0.119, 22.586], [8.236, 3.728, 20.708], [1.431, 4.918, 18.904], [6.6, 6.599, 23.979], [1.348, 0.198, 24.407], [10.092, 3.833, 18.886], [4.66, -0.146, 18.79], [1.346, 2.64, 24.357], [4.844, 1.746, 17.524], [1.329, 8.939, 20.775], [4.845, 2.642, 24.361], [8.32, 4.937, 19.078], [3.098, 2.598, 22.4], [7.177, 8.582, 18.586], [6.563, 2.154, 20.337], [8.347, 5.452, 24.413], [1.273, 6.444, 20.256], [1.4, 3.767, 20.696], [1.308, 1.188, 20.618], [4.333, 0.734, 12.91], [10.099, 7.855, 22.4], [6.599, 7.853, 22.396], [6.617, 7.562, 20.23], [10.1, 6.602, 23.985], [4.849, 5.45, 24.402], [2.943, 8.961, 18.78], [10.1, 2.605, 22.399], [8.356, 1.2, 20.65], [3.1, 6.597, 23.975], [3.099, 7.849, 22.392], [10.101, 1.348, 23.98], [6.601, -0.12, 22.589], [6.6, 1.346, 23.984], [3.021, 2.278, 20.347], [8.328, 8.972, 20.798], [8.35, 0.198, 24.406], [1.349, 9.263, 22.878], [3.1, 1.346, 23.985], [10.085, 7.586, 20.325], [4.956, 3.742, 20.648], [8.349, 7.894, 24.352], [3.111, 7.584, 20.219], [4.848, 7.891, 24.35], [8.351, 2.64, 24.354], [4.849, 4.009, 22.882], [6.6, 5.128, 22.59], [8.35, 4.015, 22.884], [10.053, 0.987, 18.83], [6.611, 0.602, 18.948], [4.848, 6.455, 20.505], [1.352, 7.892, 24.351], [4.851, 9.263, 22.878], [2.828, 0.969, 18.646], [8.406, -0.263, 19.163], [1.351, 5.451, 24.408], [9.006, 3.776, 15.058], [6.594, 2.601, 22.403], [6.848, 3.274, 18.524], [3.125, 8.158, 16.323], [6.575, 5.964, 18.765], [2.835, 2.362, 16.863], [1.358, 7.335, 17.35], [3.468, 2.255, 13.175], [3.665, 2.825, 14.951], [9.54, 8.277, 16.387], [2.444, 2.972, 11.68], [10.062, 8.942, 18.895], [10.251, 2.494, 13.527], [4.989, 8.954, 13.295], [3.237, 6.131, 18.655], [4.651, 5.36, 14.729], [5.231, 4.211, 16.838], [6.755, 8.32, 16.425], [10.47, 5.927, 15.727], [8.543, 5.426, 14.692], [1.222, 4.037, 14.259], [4.879, 9.317, 17.142], [5.081, 7.47, 15.284], [4.727, 1.22, 20.503], [7.816, 6.277, 16.148]]}, "run_times": ["melt and quench of 2 cells with the learned potential PET-MAD, 64 runs (166 atoms): 2,129 to 5,341 s each on 4 vCPUs (AMD EPYC, Intel Xeon).", "r²SCAN relaxation, 128 runs (166 atoms): 112 to 781 s each on 16 vCPUs (AMD EPYC, Intel Xeon).", "HSE06 single point, 4 runs (166 atoms): 390 to 720 s each on 16 vCPUs (AMD EPYC, Intel Xeon)."]}